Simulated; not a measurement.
{"formula": "Ti3Ir", "space_group": "Pm-3n", "property": "relaxed structure and ground state", "method": {"name": "r²SCAN+D4", "program": "dft", "in_general": "The crystal is relaxed with density functional theory in a plane-wave PAW code, using r²SCAN+D4, with spin. That is r²SCAN, a meta-GGA functional, with the D4 correction for dispersion forces. DFT starts from a learned potential's guess (PET-MAD or PET-OMat) where that lies near the starting structure, and from the starting structure too where the guess goes far. A few collinear magnetic orders are tried wherever a moment survives, and the relaxation keeps the starting symmetry unless such an order lowers it. All this is at 0 K, for perfectly ordered crystals, without zero-point energy, spin–orbit coupling or a Hubbard U. D4 adds an attraction between pairs of atoms, whose strength goes by their elements, their numbers of neighbours and their estimated charges, and a term for triples. For many elements the pairs' strength can change abruptly with the number of neighbours, which put steps of up to 40 meV per atom in the energies of their measured crystals as we scaled the cells. Such steps turned up with Be, Na, Mg, K, Ca, Cr, Mn, Fe, Co, Ni, Rb, Sr, Tc, Ru, Pd, In, Sn, Cs, Ba, Eu, Re, Os, Tl and Pb, though seldom with some of them. Smaller ones, of up to about 7 meV per atom, also turned up with some of the other elements, most often Mo and W."}, "structure": {"cell": {"a": 4.992}, "sites": [["Ti", "6c", 0.25, 0, 0.5], ["Ir", "2a", 0, 0, 0]], "relaxed_in": "r²SCAN+D4", "starting_structure": "a measured one from the Crystallography Open Database", "before_relaxation": {"space_group": "Pm-3n", "cell": {"a": 5.009}, "sites": [["Ti", "6c", 0.25, 0, 0.5], ["Ir", "2a", 0, 0, 0]]}}, "values": {"volume_Å3_per_atom": 15.55, "density_g_per_cm3": 8.97, "formation_energy_eV_per_atom": -0.615, "band_gap_eV": 0.0, "magnetic_order": "ferrimagnetic", "net_spin_moment_μB_per_formula_unit": 0.35, "largest_atomic_spin_moment_μB": 0.33}, "measured": ["Measured at an unlisted temperature: a = 5.009 Å (Eremenko et al., Soviet Powder Metallurgy and Metal Ceramics 5, 487, 1966; COD 1537950). The relaxed volume is 1.0% smaller."], "notes_on_the_results": {"notes": ["Relaxed Ti₃Ir: space group Pm-3n, 8 atoms in the primitive cell, 15.55 Å³ per atom, 8.97 g/cm³", "Neighbours: Ti has 10 Ti (2 at 2.50 and 8 at 3.06 Å) and 4 Ir at 2.79 Å. Ir has 12 Ti at 2.79 Å [icosahedron].", "Formation energy: −0.615 eV per atom, from ω-Ti (space group P6/mmm; r²SCAN+D4 puts this form 18 meV per atom lower than hcp Ti) and fcc Ir (space group Fm-3m).", "Magnetism: ferrimagnetic, with a net moment of 0.35 μB per formula unit (μ₀M = 0.065 T). Spins are parallel out to 2.50 Å, and opposed in 2/3 of the Ti–Ti pairs at 3.06 Å. The moments within atomic spheres, whose radii are about 0.4 of each atom's shortest bond and so grow with it, are Ti 0.30 and −0.33 μB. DFT often gives a metal weak moments that the real one lacks, so these may not be real.", "This is the lowest state found from ten collinear starts. On the structure relaxed from parallel spins, rougher runs with fewer k-points give the states these energies in meV per Ti, by the share of Ti–Ti pairs that are opposed: this order (none at 2.50 Å, 2/3 at 3.06 Å and none at 4.99 Å), −4.0; parallel, 0; none at 2.50 Å, all at 3.06 Å and none at 4.99 Å (0.3 μB on only 2/3 of the Ti), +0.2; 1/3 at 2.50 Å, 2/3 at 3.06 Å and 2/3 at 4.99 Å, +1.8. With the full k-points, and relaxed only where that promised a gain, this state lies 4.2 meV per Ti below parallel spins. This order promised next to none, so its structure is the one to which the parallel start relaxed. The list leaves out further states, from +4.8 up.", "Band gap (r²SCAN+D4): none, so it is a metal. The density of states at the Fermi level, averaged over about 0.1 eV, is 0.94 per eV per atom. Its spin polarisation is 1%, in favour of the minority spin."]}, "run_times": {"this_calculation": ["r²SCAN+D4 single point, 6 runs (8 atoms): from 4 s (256 k-points, light settings) to 21 s (686 k-points, spin-polarised) on 4 vCPUs (AMD EPYC), summing to 54 s.", "r²SCAN+D4 single point, 2 runs (16 atoms, 128 k-points, spin-polarised, light settings): 20 to 23 s each on 16 vCPUs.", "r²SCAN+D4 relaxation (8 atoms, 500 k-points, spin-polarised, 5 steps): 6 s on 16 vCPUs (AMD EPYC).", "r²SCAN+D4 single point, 4 runs (8 atoms, 256 k-points, spin-polarised, light settings): 32 to 61 s each on 4 vCPUs (AMD EPYC), summing to 3.1 min.", "r²SCAN+D4 single point (16 atoms, 128 k-points, spin-polarised, light settings): 29 s on 16 vCPUs (AMD EPYC).", "r²SCAN+D4 single point with band energies (8 atoms, 686 k-points, bands at 230 k-points, spin-polarised): 13 s on 16 vCPUs (AMD EPYC).", "Together these used 40 vCPU-minutes."]}}